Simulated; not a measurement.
{"material": "amorphous Ge₃₅Sb₃₅Se₃₀", "nominal_atomic_percent": {"Ge": 35.0, "Sb": 35.0, "Se": 30.0}, "how_its_cells_were_made": "A learned potential (a NEP) cooled 6 melts of about 100 atoms (starting temperature 1200 K) at 0.7 K/ps, under 0.3 GPa, and another, PET-MAD, annealed them. VASP, in r²SCAN+rVV10 without spin, then relaxed each glass's atoms and volume at 0 K. The melts were cooled under a load, which was chosen to bring six trial glasses near their measured densities. So fast a quench leaves more disorder than a real glass has, and the composition may really crystallise or unmix.", "cell": "Number 1 of 6. One cell's values scatter about the glass's.", "atoms_in_the_cell": {"Ge": 34, "Sb": 34, "Se": 29}, "structure": {"method": "A learned potential's quench, last relaxed in r²SCAN+rVV10 by our DFT code.", "cubic_cell_side_angstrom": 13.992, "positions_angstrom": {"Ge": [[6.19, 6.81, 10.9], [11.86, 5.46, 8.26], [8.2, 13.31, 13.18], [8.56, 0.15, 6.21], [5.5, 8.34, 7.03], [8.53, 6.57, 4.26], [4.9, 0.78, 0.98], [9.61, 10.93, 7.36], [9.1, 10.74, 1.64], [13.35, 13.83, 10.8], [11.41, 7.93, 8.68], [3.16, 6.85, 4.27], [0.3, 7.46, 1.44], [13.45, 11.04, 8.38], [3.37, 4.45, 1.28], [3.18, 2.12, 2.19], [8.33, 10.11, 10.61], [5.53, 5.42, 2.07], [11.76, 6.17, 3.45], [8.91, 3.59, 6.93], [11.23, 11.91, 9.04], [10.7, 13.45, 13.43], [1.74, 5.78, 2.53], [8.15, 7.91, 11.87], [8.12, 1.99, 2.77], [3.15, 12.6, 3.43], [10.81, 6.79, 0.08], [7.24, 5.4, 0.33], [0.89, 13.79, 8.83], [5.87, 4.8, 12.29], [5.73, 1.23, 11.05], [4.57, 8.63, 10.49], [6.98, 8.43, 4.86], [3.07, 9.07, 7.12]], "Sb": [[12.56, 8.71, 3.04], [13.81, 4.46, 3.89], [13.4, 0.45, 2.91], [3.05, 12.88, 10.04], [11.18, 9.39, 0.59], [3.55, 5.17, 8.73], [0.42, 5.97, 6.28], [2.35, 7.76, 9.28], [6.98, 4.86, 5.62], [0.61, 2.17, 11.43], [11.05, 2.86, 5.5], [3.03, 4.76, 5.94], [0.82, 12.32, 6.39], [3.68, 8.14, 13.82], [10.75, 2.51, 2.2], [3.27, 4.16, 12.56], [12.01, 2.61, 8.49], [0.92, 1.49, 0.74], [12.42, 8.38, 11.14], [3.54, 11.73, 7.29], [0.66, 10.2, 10.67], [1.7, 12.78, 13.97], [7.79, 10.88, 4.06], [6.19, 6.07, 8.37], [5.94, 3.27, 3.58], [3.33, 1.06, 4.68], [12.18, 3.71, 11.37], [0.9, 2.44, 8.49], [0.57, 1.21, 5.42], [9.66, 5.25, 1.92], [0.69, 11.88, 2.56], [1.37, 8.56, 5.15], [13.29, 11.93, 12.67], [5.14, 7.94, 2.95]], "Se": [[7.87, 1.66, 7.86], [10.2, 10.57, 5.09], [9.06, 8.78, 8.41], [10.75, 10.69, 11.11], [13.46, 5.74, 10.17], [1.43, 9.32, 0.44], [7.59, 12.19, 7.26], [2.27, 6.59, 12.26], [13.06, 5.91, 13.99], [12.64, 9.19, 7.07], [10.57, 6.26, 5.55], [7.21, 1.38, 0.51], [4.84, 12.52, 1.67], [10.43, 12.78, 1.82], [4.05, 1.17, 12.75], [5.82, 9.98, 8.88], [4.34, 1.02, 9.14], [9.43, 4.92, 8.87], [7.01, 13.25, 11.08], [10.66, 1.93, 13.59], [7.06, 3.18, 10.95], [7.47, 11.14, 13.9], [9.86, 6.19, 11.95], [10.88, 0.21, 5.77], [7.36, 0.16, 4.14], [4.21, 10.18, 12.27], [11.03, 0.11, 10.0], [4.03, 10.71, 4.56], [7.35, 7.85, 0.15]]}}, "density": {"method": "The volume that VASP's r²SCAN+rVV10 gave after the learned potential's quench.", "known_error": "It was about 4% under the measured density in 32 chalcogenide glasses and films.", "g_per_cm3": 5.39}, "thermal_conductivity": {"method": "Calculated by the harmonic theory of Allen and Feldman, in r²SCAN+rVV10 without spin, by our plane-wave PAW DFT code. That relaxed the cell's atoms again at its volume, to 0.003 eV/Å, and found its force constants by perturbation theory, at 300 eV and Γ. They were interpolated to 4×4×4 wavevectors. The long-ranged forces of the Born charges are left out in this cell, where the filled and empty levels at that k-point, which may be a defect's, lie within 0.5 eV, and the levels there are smeared by 0.05 eV. A mode's diffusivity sums its couplings to the others by the heat flux, and we gave that sum's delta function a Gaussian's standard deviation of 0.4 meV, which is four spacings of the lower half of the modes. The modes have Bose–Einstein statistics, and the structure is frozen at every temperature. Anharmonicity, the long free paths of sound waves, any electrons' heat and a film's interfaces are left out.", "known_error": "It usually reads low, and it failed its check on changes. For about 35 chalcogenide glasses and films at room temperature, it gave a median of about 0.75 of the measured value, and 0.6 to 1.15 for eight in ten. Most bulk selenides read about 0.7, as did Ge₂Sb₂Te₅, the best-measured film, while one laboratory's films and two Te-rich glasses mostly read high. It followed the changes among bulk Ge–Ga–Se glasses, but among like tellurides it did worse than assuming none. Other temperatures are unchecked, and many such glasses soften or crystallise below 600 K.", "at_300_k_w_per_m_k": 0.169, "along_x_y_and_z_at_300_k_w_per_m_k": [0.153, 0.17, 0.184], "by_temperature_w_per_m_k": {"100 K": 0.154, "150 K": 0.163, "200 K": 0.166, "250 K": 0.168, "300 K": 0.169, "400 K": 0.17, "500 K": 0.171, "600 K": 0.171}}, "run_times": ["r²SCAN+rVV10 relaxation, perturbation theory and Allen–Feldman sums in our DFT code (97 atoms): 941 s on 16 vCPUs (AMD EPYC)."]}